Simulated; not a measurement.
{"formula": "Sr2IrCuIn4", "space_group": "Amm2", "property": "orbital make-up of the electronic states", "method": {"name": "r²SCAN, with Löwdin's projections of the states", "program": "our DFT code", "known_error": "In our tests on 61 crystals, our DFT code and VASP agreed within 0.05 eV on a centre and 1 point on a share nine times in ten, but another choice of orbitals often changes a share by 10 to 60% of itself, and typically moves a centre by 0.1 eV, or by 0.3 for an early metal's d and 0.7 for a metal's p."}, "notes": ["Our DFT code projects the states on free atoms' orbitals, made orthogonal by Löwdin's method, and our own script averages over energy, so counts and shares are approximate.", "A shell's centre is the mean energy of the middle 80% of its filled states, over all its element's atoms, and its marks are the means around their 10% and 90% points. Its count includes its share of the bonds, so a formally empty shell has one too.", "Energies are from the Fermi level, and states are counted down to −12 eV, or −17 for In 5s and In 5p. A shell may have gaps between its marks, so its centre is a mean and needn't be a level. Weight in a distant band can pull a mark far out, and the centre too.", "Densities of states are of both spins, and are converged to about 5%, except beside narrow peaks and in dips. Those at the Fermi level are averaged over about 0.1 eV, so beside a steep edge they take in its tail.", "The rest of the states lies in shells that aren't named, such as most elements' outer s, or in no orbital, as between the atoms. Most metals' empty p shells aren't projected on, so their neighbours' counts and shares take in part of that weight.", "The empty d shell of Sr is projected on for the shares, and not for the counts.", "The d shell of Sr is wide enough to take in part of the neighbours' states, so its weight at the Fermi level can be too high.", "These states are calculated without spin–orbit coupling, which would split In 5p and Ir 5d."], "values": {"filled_shells": {"Ir 5d": {"electrons_per_atom": 8.3, "centre_eV": -2.13, "lower_mark_eV": -3.6, "upper_mark_eV": -0.9}, "Cu 3d": {"electrons_per_atom": 9.7, "centre_eV": -3.21, "lower_mark_eV": -3.6, "upper_mark_eV": -2.6}, "In 5s": {"electrons_per_atom": 1.3, "centre_eV": -5.61, "lower_mark_eV": -8.1, "upper_mark_eV": -1.7}, "In 5p": {"electrons_per_atom": 2.4, "centre_eV": -2.62, "lower_mark_eV": -6.3, "upper_mark_eV": -0.4}}, "states_at_the_fermi_level_per_eV_per_atom": 0.45, "mean_states_per_eV_per_atom_in_ranges_from_the_fermi_level": {"−1.5 to 0 eV": 0.53, "−0.3 to 0 eV": 0.45, "0 to 0.3 eV": 0.47, "0 to 1.5 eV": 0.37}, "shares_at_the_fermi_level_percent": {"In 5p": 47, "Sr 4d": 22, "Ir 5d": 15, "In 5s": 6, "Cu 3d": 2, "the rest": 8}, "states_at_the_fermi_level_per_eV_per_atom_of_its_element": {"Sr 4d": 0.39, "Ir 5d": 0.54, "Cu 3d": 0.069, "In 5s": 0.054, "In 5p": 0.43}}, "structure": {"cell": {"a": 7.803, "b": 4.443, "c": 11.204}, "sites": [["Sr", "2a", 0, 0, 0], ["Sr", "2b", 0.5, 0, 0.1142], ["Ir", "2a", 0, 0, 0.2769], ["Cu", "2b", 0.5, 0, 0.8349], ["In", "4c", 0.1969, 0, 0.7162], ["In", "4c", 0.3064, 0, 0.4017]], "relaxed_in": "r²SCAN", "starting_structure": "a calculated one from the Open Quantum Materials Database"}, "ground_state": {"method": "r²SCAN", "program": "our DFT code", "energy_above_hull_meV_per_atom": 38, "magnetic_order": "none"}, "notes_on_the_results": {"notes": ["Within 1.5 eV of the Fermi level the density of states, per eV and atom and averaged over about 0.1 eV, is highest (0.74) at the lower end of that range. Within 1.5 eV of the Fermi level it is lowest (0.31) at +1.15 eV."]}, "run_times": {"this_property": ["Our DFT code, r²SCAN single point with density of states, 2 runs (8 atoms, 405 k-points, 2,304-point k-mesh for the density of states): 48 to 49 s each on 16 vCPUs (AMD EPYC).", "Of these, the runs added for the analysis of the shells (methods run: r²SCAN) used 13 vCPU-minutes.", "Of these, the runs added for the analysis of the Fermi level (methods run: r²SCAN) used 13 vCPU-minutes.", "A calculation may also rest on runs that weren't added for it."]}}